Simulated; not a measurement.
{"formula": "Ba2PaPuO6", "space_group": "P2_1/c", "property": "band gap", "method": {"name": "HSE06, without phonons or spin–orbit coupling", "program": "dft", "known_error": "We have no test on such magnets, and in our tests on four magnetic dioxides of actinides HSE06 missed the measured gap by 0.3 eV on average."}, "notes": ["The least direct gap is taken within one spin.", "HSE06 with spin–orbit coupling isn't set up here for magnets.", "Spin–orbit coupling, which is left out, splits a partly filled f shell, and may change this gap markedly.", "Coordinates of k are in the reciprocal axes of the conventional cell.", "The remaining notes are on the crystal's structure and ground state.", "Few compounds of Pa have been made, so a missing competing phase is likelier than usual.", "A partly filled 5f shell has several states in r²SCAN, and a calculation can end in one that is up to 0.1 eV per atom above the lowest, with another gap and another ranking of the magnetic orders.", "r²SCAN puts the filled 5f levels of plutonium too high and the empty ones too low, so the real gap may be much wider than r²SCAN's, as it was by 1.5 to 2 eV in our tests of three dioxides.", "The ground state's two gaps alone don't show whether spin–orbit coupling has inverted the bands.", "r²SCAN can choose the wrong magnetic order, or give one to a crystal that really has none."], "caution": "The crystal's structure or ground state is in some doubt; see the notes after the results.", "values": {"band_gap_eV": 2.75, "gap_type": "indirect", "valence_top_at": "Γ", "conduction_bottom_at": "zone-boundary point k = (0.5, 0, 0)", "least_direct_gap_eV": 2.82, "least_direct_gap_at": "zone-boundary point k = (0.5, 0, 0)", "band_gap_with_spin_orbit_eV": null}, "structure": {"cell": {"a": 6.265, "b": 6.261, "c": 10.85, "beta": 125.24}, "sites": [["Ba", "4e", 0.2416, 0.0251, 0.7507], ["Pa", "2a", 0, 0, 0], ["Pu", "2d", 0.5, 0, 0.5], ["O", "4e", 0.1648, 0.229, 0.4516], ["O", "4e", 0.2268, 0.7134, 0.4571], ["O", "4e", 0.3229, 0.0234, 0.2385]], "relaxed_in": "r²SCAN", "starting_structure": "a guess, made by putting other elements into another crystal's structure, and relaxing or resizing it with learned potentials"}, "ground_state": {"method": "r²SCAN", "program": "dft", "energy_above_hull_meV_per_atom": 0, "band_gap_eV": 0.91, "band_gap_with_spin_orbit_eV": 0.63, "magnetic_order": "ferromagnetic", "kind_of_order_is_decided_in_this_method": false}, "notes_on_the_results": {"notes": ["Both edges belong to the majority spin.", "The remaining notes are on the crystal's structure and ground state.", "The ground state's moments on plutonium are the spins alone, without the orbital moments that spin–orbit coupling brings. The real moments on plutonium, and their order, may be quite different, or they may vanish.", "The magnetic order is undecided, since the lowest states are too close to rank with confidence."]}, "run_times": {"this_property": ["HSE06 single point with band energies, 2 runs (20 atoms, 24 k-points, bands at 4 k-points, spin-polarised): 7.4 to 21 min each on 16 vCPUs.", "PBEsol+U single point, 2 runs (20 atoms, 8 k-points, spin-polarised): 50 to 90 s each on 4 vCPUs (Intel Xeon).", "PBEsol+U search for the lowest filling of the orbitals (20 atoms, 8 k-points, spin-polarised, light settings): 2.1 min on 4 vCPUs (Intel Xeon).", "Together these used 8.0 vCPU-hours."]}}